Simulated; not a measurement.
{"material": "amorphous Hf₆₈Zr₁₇Al₁₀Si₅ oxynitride with 50% N", "nominal_atomic_percent": {"Al": 3.91, "Hf": 26.56, "N": 30.47, "O": 30.47, "Si": 1.95, "Zr": 6.64}, "how_its_cells_were_made": "The learned potential PET-MAD-S 1.6 cooled 6 melts of about 103 atoms (starting temperature 4200 to 4500 K) at 92 to 99 K/ps, with its pressure corrected to DFT's, to 45% of their starting temperature, and then to 300 K in a few ps. VASP, in r²SCAN+rVV10 without spin, then relaxed each glass's atoms and volume at 0 K. Springs kept the hot anions from pairing. So fast a quench leaves more disorder than a real glass has, and the composition may really crystallise or unmix.", "cell": "Number 4 of 6. One cell's values scatter about the glass's.", "atoms_in_the_cell": {"Al": 4, "Hf": 26, "N": 30, "O": 29, "Si": 2, "Zr": 6}, "structure": {"method": "A learned potential's quench, last relaxed in r²SCAN+rVV10 by our DFT code.", "cubic_cell_side_angstrom": 10.704, "positions_angstrom": {"Al": [[2.97, 7.25, 10.57], [5.95, 0.13, 2.58], [1.59, 0.6, 4.19], [5.77, 7.09, 0.14]], "Hf": [[7.74, 2.35, 3.39], [1.56, 2.36, 10.19], [4.96, 4.06, 0.02], [4.07, 10.3, 0.11], [8.36, 8.74, 0.17], [9.45, 1.64, 6.01], [3.07, 8.71, 2.69], [7.35, 4.91, 5.01], [2.64, 5.34, 2.96], [2.12, 3.1, 5.62], [0.86, 9.46, 0.06], [4.02, 1.85, 8.28], [6.95, 1.43, 0.27], [6.86, 2.79, 7.59], [0.03, 6.12, 10.14], [10.58, 7.28, 2.41], [8.38, 4.27, 0.53], [10.1, 8.51, 7.74], [9.28, 10.24, 3.09], [7.33, 6.32, 8.34], [8.74, 7.88, 5.18], [1.33, 0.5, 7.47], [1.3, 8.07, 5.34], [6.02, 7.82, 3.27], [2.22, 4.6, 8.34], [4.67, 6.05, 6.34]], "N": [[8.66, 2.48, 10.4], [10.43, 7.1, 6.29], [9.14, 2.76, 7.75], [3.11, 1.71, 4.31], [5.04, 1.0, 1.22], [2.36, 9.65, 4.34], [8.72, 3.38, 5.02], [7.68, 0.52, 2.04], [0.75, 1.37, 5.67], [2.09, 2.42, 7.72], [9.14, 5.42, 8.83], [5.4, 9.37, 6.4], [1.23, 6.53, 3.91], [8.05, 8.07, 7.25], [9.7, 5.88, 1.15], [10.29, 8.82, 4.19], [6.65, 4.87, 6.97], [0.49, 0.51, 9.66], [5.86, 2.59, 9.32], [3.3, 3.53, 9.71], [1.61, 7.33, 1.2], [4.91, 9.5, 3.26], [0.97, 3.79, 3.82], [0.48, 4.01, 9.49], [0.52, 4.41, 6.79], [9.97, 9.15, 1.45], [7.83, 10.44, 9.92], [10.1, 8.13, 9.73], [8.79, 6.15, 4.17], [3.3, 0.12, 7.06]], "O": [[3.52, 4.48, 6.82], [6.9, 7.6, 1.46], [4.41, 8.3, 0.67], [2.61, 8.83, 9.65], [3.84, 4.0, 1.77], [7.64, 8.93, 3.77], [9.37, 3.14, 2.3], [6.03, 6.59, 4.88], [6.26, 3.79, 3.84], [5.28, 1.96, 6.62], [9.95, 10.54, 7.29], [0.22, 1.08, 3.04], [2.37, 10.09, 1.35], [4.33, 6.02, 10.64], [5.04, 9.96, 9.04], [3.04, 0.91, 9.81], [7.61, 0.81, 7.35], [5.86, 1.29, 3.94], [6.72, 5.38, 10.33], [1.97, 6.35, 9.32], [6.86, 7.89, 9.65], [3.6, 4.39, 4.37], [3.16, 7.37, 6.17], [8.49, 0.79, 4.52], [4.02, 6.87, 3.0], [6.74, 3.31, 1.39], [5.07, 6.99, 7.99], [1.39, 9.04, 7.25], [1.18, 2.78, 1.35]], "Si": [[0.24, 2.75, 2.66], [10.09, 4.12, 8.13]], "Zr": [[6.76, 9.68, 7.88], [10.5, 5.19, 5.0], [3.65, 8.87, 7.66], [4.49, 2.78, 3.26], [9.23, 1.04, 9.08], [4.5, 0.11, 5.29]]}}, "density": {"method": "The volume that VASP's r²SCAN+rVV10 gave after the learned potential's quench.", "known_error": "It was 4% from the measured density (root mean square) in 45 oxide glasses and dense films.", "g_per_cm3": 8.44}, "thermal_conductivity": {"method": "Calculated by the harmonic theory of Allen and Feldman, in r²SCAN+rVV10 without spin, by our plane-wave PAW DFT code. That relaxed the cell's atoms again at its volume, to 0.003 eV/Å, and found its force constants by perturbation theory, at 500 eV and Γ. They were interpolated to 4×4×4 wavevectors, with the long-ranged forces of the Born charges. A mode's diffusivity sums its couplings to the others by the heat flux, and we gave that sum's delta function a Gaussian's standard deviation of 1.2 meV, which is four spacings of the lower half of the modes. The modes have Bose–Einstein statistics, and the structure is frozen at every temperature. Anharmonicity, the long free paths of sound waves, any electrons' heat and a film's interfaces are left out.", "known_error": "It usually reads low, and it failed its check on films. For about 55 bulk oxide glasses at room temperature, it gave a median 0.8 of the measured value, and 0.65 to 1.1 for eight in ten. About a quarter of those were measured as diffusivities, which we multiplied by our own heat capacities. For 19 oxide and nitride films the median was 0.8 too, but that range was 0.5 to 1.6, and it predicted the changes between one laboratory's films no better than assuming none. In–Zn and In–Ga–Zn oxides read 0.45 to 0.75, and no oxide of Hf or Zr could be checked. Other temperatures are nearly unchecked, and the cold values can be much lower still, as Si₃N₄'s was at 100 K.", "cautions": ["Some of these results are doubtful; see the notes after them."], "at_300_k_w_per_m_k": 0.8, "along_x_y_and_z_at_300_k_w_per_m_k": [0.846, 0.803, 0.751], "by_temperature_w_per_m_k": {"100 K": 0.391, "150 K": 0.535, "200 K": 0.65, "250 K": 0.736, "300 K": 0.8, "400 K": 0.882, "500 K": 0.928, "600 K": 0.956}, "notes_on_the_results": {"cautions": ["In this cell, the Bragg reflections are near or over our limit for a glass, so there may be some crystalline order."]}}, "dielectric_response": {"method": "Perturbation theory in r²SCAN+rVV10 by our DFT code, on a shifted 2×2×2 mesh, with the ions' part from the harmonic modes at Γ. One soft mode can dominate that part in a cell.", "known_error": "These weren't themselves checked against measurements. In 356 oxide cells both constants were a median 2% above those of a method in VASP, whose static constant erred by about 25% against measured oxides. That one was 1.6 to 1.8 times too high for five of nine films with much La or Zr, and only 0.4 to 0.6 of the four highest measured constants, those of Nb₂O₅, SrTa₂O₆, LaLuO₃ and a bismuth borate.", "electronic_dielectric_constant": 5.8, "static_dielectric_constant": 30.7, "mean_born_charges_e": {"Al": 2.98, "Hf": 4.82, "N": -3.25, "O": -2.63, "Si": 3.54, "Zr": 4.92}}, "run_times": ["r²SCAN+rVV10 relaxation, perturbation theory with a field and Allen–Feldman sums in our DFT code (97 atoms): 700 s on 16 vCPUs (AMD EPYC)."]}